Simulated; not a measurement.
{"step": "CH3CCH* → CH2CCH* + H*", "face": "HfN(100)", "about": "Part of a network of reactions for the thermal atomic layer deposition of HfN on itself. The slab was cut from the crystal at rev-vdW-DF2's lattice (a = 4.529 Å), and is 6.9 Å thick, with its lowest 50% of atoms held and Hf and N outermost. In rev-vdW-DF2 it had the lowest surface energy of 6 endings with the film's own formula, of 6 low-index faces that aren't polar, each in its smallest cell. In rev-vdW-DF2's tests of this slab with Cl, CO and an adatom, a finer k-mesh than the energies' moved an energy of adsorption by up to 0.02 eV (1.1%), a wider cell (where the site was the same) by 0.01 eV (0.6%), and more held layers by 0.07 eV (3.0%), where the percentages are of those energies' mean size. Its low work function can bring the program's warning of density in the vacuum, but 7.5 Å more vacuum moved the energies of NH₃, NH₂ and Br by at most 0.001 eV (0.1% of their binding). Vibrations are taken on a rigid slab, so by the reduced mass the stretch of a bond to one of its N, other than H's, can be a quarter or more too low.", "method": "Plane-wave PAW DFT in our DFT code. rev-vdW-DF2 made the structures and vibrations, from starts that learned potentials proposed, and r²SCAN+rVV10, optB88-vdW and RPBE are single points on those structures. optB88-vdW is close kin to rev-vdW-DF2, so their agreement shows little, and RPBE has no dispersion, so it binds large fragments too weakly. A star marks what is adsorbed. Each fragment is alone in its cell on a clean face, where a film that grows is crowded and rough. Energies are electronic, with no zero-point energy unless they say so. The slab is Hf40N40, with its lowest 40 atoms held, in a cell of 1.03 nm² by 25 Å, with a dipole correction. Its k-mesh is 2×2 shifted for structures and 3×3 for energies, which are extrapolated from a Gaussian smearing of 0.2 eV. Each energy had a search for lower electronic states. rev-vdW-DF2's also tested for a magnet, and the other methods have spin only where it found one. Wavenumbers are with the slab held still, so by the reduced mass the stretch of a bond to one of its atoms is too low, by up to about half where that atom is much the lighter. Reactants and products are each at their lowest found, and apart, from runs that aren't among those timed here. Free molecules and solids were relaxed in rev-vdW-DF2 too, in cells and meshes of their own, and each method has one cutoff for them and the slab. Atoms count as bonded within 1.22 times the sum of their covalent radii plus 0.1 Å, and hollows of different stacking aren't told apart.", "search": "The learned potential PET-MAD began 18 scans and 40 guesses with the bonds half made, and refined the lowest, which it also tried at 24 other places. Another learned potential climbed from 32 copies of the lowest tops. DFT tried 4 of the lowest paths, and a lower one may exist. Moves between sites and conformers are taken to be faster than the step. One calculator jumped between all these structures, which is the likely cause of any warning on its trajectory's energy.", "known_errors": ["Against 15 barriers of small molecules on Ru, Rh, Ir and NiAl, derived from measurements (three are those of functionals that match molecular beams, one of them RPBE), the mean absolute error was 0.41 eV (46% of the mean size) in rev-vdW-DF2, 0.50 (55%) in r²SCAN+rVV10, 0.35 (39%) in optB88-vdW and 0.16 (18%) in RPBE. On average rev-vdW-DF2 put the 7 from the gas 0.56 eV (77%) too low, the 5 splittings on the surface 0.29 eV (31%) too low and the 3 recombinations 0.28 eV (22%) too high. In rev-vdW-DF2, 29 differences between them of over 0.2 eV (0.87 on average) were 58% off, and 86% had the right sign. So rev-vdW-DF2 missed our pass mark (0.2 eV and 25%, with differences under 50% off and 85% right in sign). RPBE met it. Trends between faces are barely tested. No measured case had a halogen, a precursor or a large ligand, or was on Mo or a silicide.", "A random 162 steps were searched again on PET-MAD alone, about three times as hard and from another seed. In rev-vdW-DF2 its top was over 0.1 eV lower (about 14% of a typical barrier) in 24, and that much higher in 11. Only 10 of the lower ones were converged saddles that lead to the products, and those were at most 0.5 eV lower.", "As a test of the program alone, VASP made r²SCAN+rVV10 single points on the same structures for 1099 steps of smaller fragments without spin. Its barriers differed from our DFT code's by a mean 0.004 eV (0.6% of their mean size), and by at most 0.03."], "outcome": "The top is a saddle that was converged on DFT's forces, with a negative curvature along its mode. DFT relaxations from its two sides gave the structures before and after it. Those could stop at 0.05 eV/Å, so either may be a shelf and no true minimum.", "top_above_the_reactants_eV": {"rev-vdW-DF2": 1.13, "r²SCAN+rVV10": 1.06, "optB88-vdW": 1.14, "RPBE": 1.49, "range": "0.43 eV, 36% of their mean size (0.08 eV without RPBE)"}, "top_above_the_free_molecule_eV": {"rev-vdW-DF2": -0.52, "r²SCAN+rVV10": -1.04, "optB88-vdW": -0.7, "RPBE": 0.3, "range": "1.34 eV, 209% of their mean size (0.52 eV without RPBE)", "signs": "differ, but only by RPBE's"}, "reaction_energy_eV": {"rev-vdW-DF2": -0.27, "r²SCAN+rVV10": -0.33, "optB88-vdW": -0.31, "RPBE": -0.09, "range": "0.24 eV, 96% of their mean size (0.06 eV without RPBE)", "signs": "agree"}, "rates": {"about": "By transition-state theory, at kT/h over the highest in free energy of the top and the two sides, with no tunnelling, diffusion or count of equivalent paths. Where two fragments meet, a constant is per site, and is to be multiplied by both coverages. The adsorbate's atoms vibrate harmonically on a rigid slab, with imaginary modes and those under 50 cm⁻¹ raised to that, which understates the entropy of what is loosely bound.", "°C": [200, 300, 400], "forward": {"rev-vdW-DF2_zero_point_change_to_the_top_eV": -0.18, "rev-vdW-DF2_prefactor_over_the_top_at_300_°C_per_s": "1.0e+12", "log10_rate_constant_per_s": {"rev-vdW-DF2": [1.8, 3.6, 4.9], "r²SCAN+rVV10": [2.6, 4.3, 5.5], "optB88-vdW": [1.7, 3.6, 4.9], "RPBE": [-2.0, 0.5, 2.2], "range": [4.6, 3.8, 3.3], "range_without_RPBE": [0.9, 0.7, 0.6]}}, "backward": {"rev-vdW-DF2_zero_point_change_to_the_top_eV": -0.03, "rev-vdW-DF2_prefactor_over_the_top_at_300_°C_per_s": "1.2e+12", "log10_rate_constant_per_s": {"rev-vdW-DF2": [-2.6, 0.0, 1.8], "r²SCAN+rVV10": [-2.5, 0.1, 1.8], "optB88-vdW": [-3.1, -0.5, 1.4], "RPBE": [-4.5, -1.6, 0.4], "range": [2.0, 1.7, 1.4], "range_without_RPBE": [0.6, 0.6, 0.4]}}, "from_the_gas": {"about": "Of an ideal gas that is trapped at every collision, and then either leaves or takes this step, on 15 sites a nm².", "collisions_per_site_and_s_at_10_Pa": [13000.0, 12000.0, 11000.0], "log10_chance_per_collision": {"rev-vdW-DF2": [0.0, 0.0, -0.1], "r²SCAN+rVV10": [0.0, 0.0, 0.0], "optB88-vdW": [0.0, 0.0, 0.0], "RPBE": [-6.3, -6.0, -5.7], "range": [6.3, 6.0, 5.7], "range_without_RPBE": [0.0, 0.0, 0.1]}}}, "in_rev-vdW-DF2": {"apart": {"CH3CCH*": "C to 1 Hf (×2)", "CH2CCH*": "C to 1 Hf (×2)", "H*": "H to 1 Hf"}, "along_the_path": {"before": {"eV_against_the_top_on_the_structures_mesh": -1.13, "parting_C4–H6_Å": 1.11, "bonded": "C to 1 Hf (×2)"}, "top": {"eV_against_the_top_on_the_structures_mesh": 0.0, "parting_C4–H6_Å": 1.66, "bonded": "C to 1 Hf (×2); C to 2 Hf; H to 1 Hf (×2)"}, "after": {"eV_against_the_top_on_the_structures_mesh": -1.07, "parting_C4–H6_Å": 3.42, "bonded": "C to 1 Hf (×2); C to 2 Hf; H to 1 Hf"}}, "at_the_top": {"bonds_to_the_slab_Å": {"C1–Hf(s)": [2.12], "C3–Hf(s)": [2.28, 2.36], "C4–Hf(s)": [2.49], "H5–Hf(s)": [2.23], "H6–Hf(s)": [2.07]}, "own_bonds_Å": {"C1–H2": 1.1, "C1–C3": 1.38, "C3–C4": 1.43, "C4–H5": 1.12, "C4–H7": 1.1}, "bader_charge_e": -1.54, "bader_charges_e": {"C1": -0.55, "H2": 0.01, "C3": -0.49, "C4": -0.16, "H5": -0.05, "H6": -0.35, "H7": 0.06}, "work_function_eV": {"clean": 2.87, "with_it": 3.45}, "d_band_centre_of_the_bonded_atoms_when_clean_eV": 1.44, "largest_move_of_a_slab_atom_Å": 0.46, "wavenumbers_cm-1": "1021i 138 195 216 301 402 463 533 566 657 738 865 930 975 1109 1198 1361 1494 2774 2999 3004", "structure_Å": "C1 0.00 0.00 2.38; H2 -0.18 -0.37 3.40; C3 1.25 0.42 1.95; C4 2.56 0.11 2.42; H5 3.45 0.69 2.08; H6 3.05 -1.41 1.97; H7 2.71 -0.14 3.48; Hf(s) -0.41 0.09 0.30; Hf(s) 2.45 1.05 0.12; Hf(s) 3.54 -1.95 0.03"}}, "notes": ["No barrier was sought between the gas and its adsorbed state."], "run_times": ["a search for a fragment's poses with the learned potential PET-MAD (87 atoms): 481 s on 16 vCPUs (Intel Xeon).", "a search for a step's saddles with the learned potential PET-MAD (87 atoms): 742 s on 16 vCPUs (Intel Xeon).", "rev-vdW-DF2 search for a saddle and its ends in our DFT code, with the learned potential PET-MAD choosing the steps, 2 runs (87 atoms): 1,173 to 1,479 s each on 16 vCPUs (AMD EPYC, Intel Xeon).", "rev-vdW-DF2 relaxation of a slab in our DFT code (80 atoms): 41 s on 16 vCPUs (AMD EPYC).", "rev-vdW-DF2 single point on a slab in our DFT code, with a search for lower electronic states, 3 runs (80 to 87 atoms): 50 to 1,142 s each on 16 vCPUs (AMD EPYC, Intel Xeon).", "r²SCAN+rVV10 single point on a slab in our DFT code, with a search for lower electronic states, 2 runs (80 to 87 atoms): 185 to 596 s each on 16 vCPUs (AMD EPYC, Intel Xeon).", "optB88-vdW single point on a slab in our DFT code, with a search for lower electronic states, 2 runs (80 to 87 atoms): 68 to 91 s each on 16 vCPUs (AMD EPYC).", "RPBE single point on a slab in our DFT code, with a search for lower electronic states, 2 runs (80 to 87 atoms): 60 to 67 s each on 16 vCPUs (AMD EPYC).", "searches for saddles and their ends with a learned potential, and not DFT (87 atoms): 21 s on one shared H100.", "rev-vdW-DF2 force constants of an adsorbate by finite differences in our DFT code, 2 runs (87 atoms): 1,105 to 1,530 s each on 16 vCPUs (Intel Xeon)."]}